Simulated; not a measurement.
{"formula": "Ag3NpCl8", "space_group": "R-3m", "property": "Bader charges", "method": {"name": "r²SCAN+rVV10, with Bader's analysis of the density", "program": "our DFT code", "known_error": "In our tests on over 100 crystals, our DFT code's and VASP's mean charges of an element differed by 0.01 e in the median, and by about 0.3 e at most, in perchlorates, where our DFT code's match a calculation with all the electrons."}, "notes": ["Sites are numbered by element in the order of the structure's list, and are given only where an element's atoms differ by 0.05 e or more.", "A Bader charge is not an oxidation state: in a salt it's usually smaller, and in an alloy it also counts how the atoms share the space.", "Our own script averages the atoms' charges, and gives any maximum of the density on a bond between two like atoms of a non-metal or metalloid to those atoms.", "Electrons between the atoms, as in an electride, count as an atom's unless the density has a maximum there.", "The values leave out spin–orbit coupling.", "The remaining notes are on the crystal's structure and ground state.", "A partly filled 5f shell has several states in r²SCAN, and a calculation can end in one that is up to 0.1 eV per atom above the lowest, with another gap and another ranking of the magnetic orders.", "The ground state's moments on neptunium are the spins alone, without the orbital moments that spin–orbit coupling brings. The real moments on neptunium, and their order, may be quite different, or they may vanish.", "Without a U, r²SCAN+rVV10 can turn an insulating oxide or halide with moments into a metal.", "r²SCAN+rVV10 can give a metal moments that are too large, or that the real one lacks, and can choose the wrong order."], "caution": "The crystal's structure or ground state is in some doubt; see the notes after the results.", "structure": {"cell": {"a": 7.829, "c": 17.164}, "sites": [["Ag", "9d", 0.5, 0, 0.5], ["Np", "3b", 0, 0, 0.5], ["Cl", "6c", 0, 0, 0.2334], ["Cl", "18h", 0.1559, 0.8441, 0.5894]], "relaxed_in": "r²SCAN+rVV10", "starting_structure": "a calculated one from the Alexandria database"}, "values": {"mean_charges_e": {"Ag": 0.7, "Np": 2.32, "Cl": -0.55}, "charges_of_unlike_sites_e": {"Cl1": -0.49, "Cl2": -0.57}, "mean_basin_volumes_Å3": {"Ag": 18.5, "Np": 18.0, "Cl": 28.5}}, "ground_state": {"method": "r²SCAN+rVV10", "program": "our DFT code", "energy_above_hull_meV_per_atom": 26, "magnetic_order": "antiferromagnetic", "kind_of_order_is_decided_in_this_method": false}, "notes_on_the_results": {"notes": ["The remaining notes are on the crystal's structure and ground state.", "The magnetic order is undecided, since the orders that were compared may have ended in different structures or states.", "In its magnetic order, a distortion strains the crystal by up to 0.3% and shifts atoms by up to 0.04 Å, which is averaged out in the structure that is given.", "The ground state's Fermi level lies about 0.1 eV below a gap of about 1.1 eV, with 4 holes between them for every 48 atoms. r²SCAN puts the filled 5f levels of neptunium too high and the empty ones too low, which can close a gap."]}, "run_times": {"this_property": ["Our DFT code, r²SCAN+rVV10 single point with Bader charges (48 atoms, 128 k-points, spin-polarised): 19 min on 16 vCPUs (Intel Xeon)."]}}